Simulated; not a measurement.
{"formula": "Ge4Se3S", "space_group": "P-1", "property": "a dopant's or impurity's charge states, levels and formation energy", "of": {"defect": "Cr on Ge's site", "site": ["Ge", "2i", 0.2418, 0.616, 0.6208]}, "series": ["Guests on Ge's site in Ge4Se3S (P-1)", "Cr on Ge's site in different crystals"], "results": {"r²SCAN+rVV10": {"method": {"name": "r²SCAN+rVV10 supercell at one k-point, searched from several starting structures in PBEsol, corrected for its size, and set against HSE06's band edges, with the energies of the states that are stable or nearly so from a larger supercell of 144 atoms at four k-points", "program": "VASP 6.6.1 for the supercells and the alignment of the band edges, and our DFT code for the host's permittivities, gap in HSE06 and competing phases, with our own scripts for the search, the relaxations and the size correction", "known_error": "As it's run here, against 45 measured levels of 3d metals on a site (19 in Si or Ge), this method was 0.21 eV off on average, or 17% of the gap (101% at worst), and mostly too high, where guessing mid-gap is 24% off. Any that it didn't find in the gap (8) count as at its edge. That missed our pass mark, since it often mistook the change from one guest to another. As it's run here, 30 levels of 3d metals were 0.19 eV from measured ones on average, or 22% of their mean depth, and mostly too high. Any that it didn't find in the gap (1) count as at its edge. The tests of the method as it's run here weren't blind: the calculation, and our rules for which values count, were refined after results on those cases had been seen, though nothing was fitted to them. With earlier builds and no larger supercell, a blind test passed our mark on 28 levels of Ti to Cu, nearly all in tetrahedral semiconductors, whose depths were 0.18 eV from measured ones on average (21% of the mean depth), though both in gaps of over 3.5 eV were 0.8 eV too high. Formation energies were checked only for 8 interstitial 3d metals in Si, and were 0.43 eV (16%) from measured ones on average, and mostly too low.", "formation_energies": "They are VASP's, all raised by 0.02 eV, which is our DFT code's difference from it on single points at a charge of 0, each with its own elements. That is because VASP's PAW files here are lighter."}, "values": {"host_band_gap_in_HSE06_eV": 1.46, "stable_charges": [1, 0, -1], "transition_levels": [{"charges": "+1/0", "above_valence_band_eV": 0.24, "below_conduction_band_eV": 1.21}, {"charges": "0/-1", "above_valence_band_eV": 1.14, "below_conduction_band_eV": 0.31}], "formation_energy_with_fermi_level_at_valence_band_top_eV": {"+1": 1.2, "0": 1.44, "-1": 2.58, "-2": 4.17}, "formation_energy_with_fermi_level_in_mid_gap_eV": 1.44, "growth_for_these_energies": {"favours_the_defect": "most", "chemical_potentials_from_elements_at_0_K_eV": {"Cr": -1.76, "Ge": 0.0}, "in_equilibrium_with": ["the phases into which the crystal would decompose, in its place", "elemental Ge", "solid GeS₂ from the Materials Project", "solid Cr₂S₃ from the Materials Project"]}, "unpaired_electrons": {"+1": 3, "0": 4, "-1": 5}, "capture_of_a_carrier": {"check_of_the_relaxation_energy": {"method": "r²SCAN+rVV10 in VASP, on its own structures, corrected for each cell's size", "in_the_first_supercell_at_one_k_point_eV": 0.22, "in_144_atoms_with_four_k_points_eV": 0.21}, "charge_before": -1, "captures": "hole", "zero_phonon_line_eV": 1.14, "relaxation_energy_eV": 0.22, "mean_phonon_energy_meV": 19, "huang_rhys_factor": 11.9, "classical_barrier_to_nonradiative_capture_eV": 0.96, "emission_peak_if_radiative_eV": 0.92, "emission_width_at_300_K_eV": 0.26}}, "bader_charges": {"method": "Bader's partition of r²SCAN+rVV10's density in our DFT code, on VASP's structures and spins, in units of e. They are usually much smaller than formal charges.", "by_the_cell's_charge": {"+1": {"guest": 1.21, "atom_that_it_replaces": 0.74, "nearest_neighbours": [{"element": "Se", "count": 3, "mean_charge": -0.71, "in_the_perfect_crystal": -0.68}, {"element": "S", "count": 1, "mean_charge": -0.88, "in_the_perfect_crystal": -0.86}]}, "0": {"guest": 1.09, "atom_that_it_replaces": 0.74, "nearest_neighbours": [{"element": "Se", "count": 3, "mean_charge": -0.76, "in_the_perfect_crystal": -0.68}, {"element": "S", "count": 1, "mean_charge": -0.95, "in_the_perfect_crystal": -0.86}]}, "−1": {"guest": 0.94, "atom_that_it_replaces": 0.74, "nearest_neighbours": [{"element": "Ge", "count": 2, "mean_charge": 0.62, "in_the_perfect_crystal": 0.74}, {"element": "Se", "count": 3, "mean_charge": -0.77, "in_the_perfect_crystal": -0.68}, {"element": "S", "count": 1, "mean_charge": -0.96, "in_the_perfect_crystal": -0.86}]}}}, "second_code": {"method": "Our DFT code repeated the stable states in r²SCAN+rVV10 as single points on VASP's structures and spins, with its own PAW files and its own energies of the elements. It then searched each for a lower electronic state, with the spin free and the atoms held. The structures, the band edges, any change in a larger supercell and any hydrogen-like estimate are taken from the first calculation, so those aren't checked.", "levels_above_valence_band": {"(+1/0)": {"VASP_eV": 0.24, "dft_eV": 0.26, "difference_as_percent_of_the_gap": 1.3}, "(0/−1)": {"VASP_eV": 1.14, "dft_eV": 1.18, "difference_as_percent_of_the_gap": 2.3}}, "formation_energy_from_the_elements_in_mid_gap": {"VASP_eV": -0.34, "dft_eV": -0.32, "difference_as_percent": 5.5}, "search_by_charge": {"+1": "It found no state more than 0.05 eV lower.", "0": "It found no state more than 0.05 eV lower.", "−1": "It found no state more than 0.05 eV lower."}}}, "HSE06": {"method": {"name": "HSE06 supercell at one k-point, with the atoms relaxed from where r²SCAN+rVV10 left them after a search in PBEsol, and corrected for its size, with r²SCAN+rVV10's changes of energy in a larger supercell of 144 atoms at four k-points", "program": "Our DFT code, after the semilocal runs in VASP 6.6.1, with our own scripts for the search, the relaxations and the size correction", "known_error": "As it's run here, against 45 measured levels of 3d metals on a site (19 in Si or Ge), this method was 0.18 eV off on average, or 16% of the gap (101% at worst), where guessing mid-gap is 24% off. Any that it didn't find in the gap (7) count as at its edge. That missed our pass mark, since it often mistook the change from one guest to another. As it's run here, 30 levels of 3d metals were 0.18 eV from measured ones on average, or 21% of their mean depth. Any that it didn't find in the gap (5) count as at its edge. The tests of the method as it's run here weren't blind: the calculation, and our rules for which values count, were refined after results on those cases had been seen, though nothing was fitted to them."}, "values": {"host_band_gap_eV": 1.46, "stable_charges": [0, -1], "transition_levels": [{"charges": "0/-1", "above_valence_band_eV": 1.34, "below_conduction_band_eV": 0.12}]}}, "DD-RSH-CAM": {"method": {"name": "DD-RSH-CAM supercell at one k-point, with the atoms relaxed from where r²SCAN+rVV10 left them after a search in PBEsol, and also from where the other hybrid did, and corrected for its size, with r²SCAN+rVV10's changes of energy in a larger supercell of 144 atoms at four k-points", "program": "Our DFT code, after the semilocal runs in VASP 6.6.1, with our own scripts for the search, the relaxations and the size correction", "known_error": "As it's run here, against 42 measured levels of 3d metals on a site (19 in Si or Ge), this method was 0.23 eV off on average, or 19% of the gap (89% at worst), where guessing mid-gap is 24% off. Any that it didn't find in the gap (7) count as at its edge. That missed our pass mark, since it often mistook the change from one guest to another. It gave no value for 3 more. As it's run here, 27 levels of 3d metals were 0.44 eV from measured ones on average, or 51% of their mean depth. We count that as a miss. Any that it didn't find in the gap (7) count as at its edge. It gave no value for 3 more, which may be the harder ones. The tests of the method as it's run here weren't blind: the calculation, and our rules for which values count, were refined after results on those cases had been seen, though nothing was fitted to them."}, "values": {"host_band_gap_eV": 1.41, "stable_charges": [0], "transition_levels": []}}}, "agreement": "The functionals r²SCAN+rVV10, HSE06 and DD-RSH-CAM disagree on whether this defect can turn positive (a donor level) or negative (an acceptor level): in r²SCAN+rVV10 it is stable at a charge of +1, 0 and −1; in HSE06 at 0 and −1; in DD-RSH-CAM at 0. A level counts here however deep it is, and needn't dope the crystal. The one level that can be compared is (0/−1): r²SCAN+rVV10 and HSE06 put it 78% and 92% of the way up their gaps, and differ by 14% of the gap. These results aren't independent: the hybrids start from r²SCAN+rVV10's structures and spins, or from each other's, and try no other charge, and r²SCAN+rVV10 takes HSE06's band edges.", "formation_energy_from_the_elements_in_mid_gap": {"about": "The guest comes from its element at 0 K, and any atom that it replaces returns to its own, so no compound limits their chemical potentials. The Fermi level is in the middle of HSE06's gap, and each method has its own lowest charge there. The elements have r²SCAN's structures and magnetic orders in each method, but for weak moments and moves worth under 0.05 eV, and any change that r²SCAN found in a larger supercell is added in each. Unless it's noted otherwise, the r²SCAN and rev-vdW-DF2 values are VASP's, shifted by our DFT code's difference from it on single points in r²SCAN. The HSE06 value comes from the same code and supercells as its levels, with no dispersion forces. The rev-vdW-DF2 value comes from single points in VASP on r²SCAN's structures and spins, at each charge within 0.5 eV of the lowest in r²SCAN. HSE06's and rev-vdW-DF2's formation energies haven't been checked against measurements. HSE06's value rests on elemental Cr, and a hybrid is poorly suited to a magnetic metal.", "r²SCAN+rVV10": {"program": "VASP, shifted towards our DFT code", "charge": 0, "energy_eV": -0.32}, "HSE06": {"program": "our DFT code", "charge": 0, "energy_eV": -0.8, "by_charge_with_fermi_level_at_valence_band_top_eV": {"0": -0.8, "−1": 0.54}}, "rev-vdW-DF2": {"program": "VASP, shifted towards our DFT code", "charge": 0, "energy_eV": 0.56}, "agreement": {"on_the_sign": "they disagree", "spread_eV": 1.36, "spread_as_percent_of_the_mean_size": 243}}, "explaining_quantities": {"about": "These are for the first supercell, and the charges that came out stable, except those whose energy is only an estimate. Each functional relaxes from the last one's structure, and stops once it's predicted to gain under 8 meV more (16 in r²SCAN, after its first step), so distances may be a few hundredths of an Å off its own minimum, or still the last one's. One k-point can split bonds that should be equal, by as much as 6% for a soft centre in a narrow gap, and so a splitting of that size doesn't show a real distortion. A guest's move off its site may be false too. Orbitals are Kohn–Sham ones at the supercell's one k-point, which misses the band edges, and count from that functional's own valence-band top with no correction for the cell's charge, so they aren't transition levels. The nearest atoms needn't all be bonded.", "host_band_edges_on_r²SCAN+rVV10's_structure_with_the_mean_potentials_aligned": {"r²SCAN+rVV10": {"valence_band_top_eV": 0.0, "conduction_band_bottom_eV": 1.1}, "HSE06": {"valence_band_top_eV": -0.16, "conduction_band_bottom_eV": 1.3}}, "host_static_permittivity_in_r²SCAN_principal_values": [17.0, 17.6, 21.9], "r²SCAN+rVV10": {"moments_and_shares": "within VASP's atomic spheres", "nearest_atoms_of_the_replaced_atom_Å": {"S": [2.44], "Se": [2.57, 2.59]}, "by_charge": {"+1": {"nearest_atoms_Å": {"S": [2.38], "Se": [2.51, 2.59, 2.6], "Ge": [2.94]}, "guest_off_its_site_Å": 0.76, "largest_move_of_a_host_atom_Å": 0.75, "the_cell's_moment_μB": 3, "moment_on_the_guest_μB": 2.97, "highest_filled_orbital": {"eV": -0.19, "percent_on_the_guest": 4}, "lowest_empty_orbital": {"eV": 0.3, "percent_on_the_guest": 55}}, "0": {"nearest_atoms_Å": {"S": [2.41], "Se": [2.54, 2.58, 2.64]}, "guest_off_its_site_Å": 0.67, "largest_move_of_a_host_atom_Å": 0.58, "the_cell's_moment_μB": 4, "moment_on_the_guest_μB": 3.37, "highest_filled_orbital": {"eV": 0.12, "percent_on_the_guest": 57}, "lowest_empty_orbital": {"eV": 0.97, "percent_on_the_guest": 56}}, "-1": {"nearest_atoms_Å": {"S": [2.49], "Se": [2.63, 2.63, 2.66], "Ge": [2.96, 3.02]}, "guest_off_its_site_Å": 0.73, "largest_move_of_a_host_atom_Å": 0.64, "the_cell's_moment_μB": 5, "moment_on_the_guest_μB": 3.57, "highest_filled_orbital": {"eV": 0.8, "percent_on_the_guest": 46}, "lowest_empty_orbital": {"eV": 1.26, "percent_on_the_guest": 1}}}}, "HSE06": {"moments_and_shares": "Hirshfeld's and Voronoi's, in our DFT code", "nearest_atoms_of_the_replaced_atom_Å": {"S": [2.43], "Se": [2.57, 2.57]}, "by_charge": {"0": {"nearest_atoms_Å": {"S": [2.43], "Se": [2.55, 2.59, 2.65]}, "guest_off_its_site_Å": 0.65, "largest_move_of_a_host_atom_Å": 0.53, "the_cell's_moment_μB": 4, "moment_on_the_guest_μB": 3.77, "highest_filled_orbital": {"eV": -0.15, "percent_on_the_guest": 3}, "lowest_empty_orbital": {"eV": 1.58, "percent_on_the_guest": 19}}, "-1": {"nearest_atoms_Å": {"S": [2.53], "Se": [2.64, 2.66, 2.7], "Ge": [2.98, 3.06]}, "guest_off_its_site_Å": 0.72, "largest_move_of_a_host_atom_Å": 0.58, "the_cell's_moment_μB": 5, "moment_on_the_guest_μB": 4.16, "highest_filled_orbital": {"eV": 0.83, "percent_on_the_guest": 37}, "lowest_empty_orbital": {"eV": 1.64, "percent_on_the_guest": 1}}}}, "DD-RSH-CAM": {"moments_and_shares": "Hirshfeld's and Voronoi's, in our DFT code", "nearest_atoms_of_the_replaced_atom_Å": {"S": [2.43], "Se": [2.58, 2.58]}, "by_charge": {"0": {"nearest_atoms_Å": {"S": [2.46], "Se": [2.59, 2.63, 2.69]}, "guest_off_its_site_Å": 0.62, "largest_move_of_a_host_atom_Å": 0.48, "the_cell's_moment_μB": 4, "moment_on_the_guest_μB": 3.83, "highest_filled_orbital": {"eV": -0.14, "percent_on_the_guest": 1}, "lowest_empty_orbital": {"eV": 1.57, "percent_on_the_guest": 4}}}}}, "structure": {"host": {"relaxed_in": "r²SCAN+rVV10", "relaxed_by": "our DFT code", "cell": {"a": 5.879, "b": 5.879, "c": 11.485, "alpha": 101.76, "beta": 102.22, "gamma": 100.71}, "sites": [["Ge", "2i", 0.1277, 0.246, 0.1248], ["Ge", "2i", 0.2418, 0.616, 0.6208], ["Ge", "2i", 0.2437, 0.8702, 0.3798], ["Ge", "2i", 0.3627, 0.2547, 0.8678], ["Se", "2i", 0.2075, 0.697, 0.1512], ["Se", "2i", 0.2975, 0.8064, 0.8498], ["Se", "2i", 0.3033, 0.2989, 0.3545], ["S", "2i", 0.1889, 0.2112, 0.6502]], "starting_structure": "an ordered model of a disordered alloy, made by putting other elements into a structure from the Materials Project or the Crystallography Open Database and relaxing it with the learned potential PET-OMat"}, "defect_in_r²SCAN+rVV10": {"supercell_vectors_Å": [[-11.759, 0.017, -0.021], [3.539, -2.952, -10.849], [-3.71, -11.548, 0.007]], "the_16_nearest_atoms_from_the_guest_by_charge_Å": {"+1": [["S", -0.16, -2.23, 0.81], ["Se", 2.29, 0.65, 0.79], ["Se", 1.15, -0.86, -2.16], ["Se", -0.66, 0.67, 2.42], ["Ge", -2.25, -0.24, -1.88], ["Ge", -0.1, 2.38, -1.86], ["Ge", -2.58, -2.59, 0.58], ["Se", -3.74, 0.74, 0.89], ["Ge", 2.21, 3.23, 0.59], ["S", -2.43, 2.1, -2.32], ["Ge", 0.21, -2.45, 3.23], ["S", -1.39, 3.7, 0.92], ["Ge", 1.18, -3.45, -1.89], ["Ge", 3.68, -0.34, -1.82], ["Ge", 3.3, -2.56, 0.67], ["Ge", 2.56, 0.36, 3.35]], "0": [["S", -0.33, -2.3, 0.66], ["Se", 2.32, 0.81, 0.64], ["Se", -0.7, 0.71, 2.38], ["Se", 1.02, -0.77, -2.31], ["Ge", -2.38, -0.23, -2.11], ["Ge", -0.16, 2.49, -2.08], ["Ge", -2.69, -2.56, 0.37], ["Ge", 0.08, -2.42, 3.04], ["Se", -3.76, 0.79, 0.68], ["Ge", 2.17, 3.3, 0.4], ["Ge", 3.18, -2.46, 0.47], ["S", -1.44, 3.73, 0.72], ["Ge", 2.55, 0.46, 3.16], ["Ge", 1.05, -3.35, -2.1], ["Ge", 3.57, -0.28, -2.07], ["S", -2.51, 2.15, -2.54]], "-1": [["S", -0.2, -2.34, 0.84], ["Se", 2.39, 0.69, 0.85], ["Se", 1.11, -0.85, -2.23], ["Se", -0.69, 0.7, 2.48], ["Ge", -2.3, -0.26, -1.84], ["Ge", -0.08, 2.43, -1.79], ["Ge", -2.55, -2.6, 0.55], ["Se", -3.74, 0.75, 0.85], ["Ge", 2.26, 3.17, 0.57], ["S", -2.43, 2.12, -2.31], ["S", -1.38, 3.71, 0.9], ["Ge", 0.15, -2.48, 3.21], ["Ge", 1.12, -3.4, -1.96], ["Ge", 3.22, -2.5, 0.65], ["Ge", 3.67, -0.38, -1.96], ["Ge", 2.61, 0.4, 3.36]]}}}, "notes": {"on all the methods": ["Charges from +4 to −2 were calculated, in a supercell of 64 atoms whose images lie 11.8 Å apart. There, at one mean-value k-point, away from Γ, VASP relaxed 179 defect structures with PBEsol, and then, with r²SCAN+rVV10, the best at each charge that the defect held. A relaxation stops, often at its first step in the second functional, once it is predicted to gain under 4 meV more in the first or 8 meV in the second (16 after its first step), and that gain is counted. One that runs out of steps may have up to 50 meV left. The size correction (after Kumagai and Oba) uses a static permittivity of 17 to 22 by axis. Of the structures in PBEsol, 40 began from random distortions on the reported site, at charges of +1, 0, −1 and −2, and twelve of these came to no usable end. Where PBEsol left other forms near the best there, the lowest few were relaxed in r²SCAN+rVV10 too. Last, three in PBEsol began from the best structure of a nearby charge. That stage found no clearly lower state that is counted. Each of three sites of Ge had its own search through the charges. The numbers here are for the site Ge2, on which the defect costs least in r²SCAN+rVV10, to within 0.05 eV, at a charge of 0. Of the four sites that Ge has, only three were calculated.", "The levels on the other sites are only for information, and are from r²SCAN+rVV10's energies in the first supercell, counted from HSE06's valence-band top. On Ge1 it costs 0.23 eV more in mid-gap, and has (+1/0) at 0.34 eV; (0/−1) at 1.12 eV. On Ge3 it costs 0.09 eV more in mid-gap, and has (+1/0) at 0.10 eV; (0/−1) at 1.10 eV; (−1/−2) at 1.32 eV.", "Only the nearest neighbours are listed, so longer bonds may be left out.", "An element's sites are numbered in the order in which the structure lists them.", "Every value leaves out spin–orbit coupling, which in r²SCAN+rVV10 hardly changes the host's gap.", "The host was relaxed with its symmetry kept. On a coarser k-mesh that both codes took, VASP's gap with the supercell's PAW files differs from our DFT code's in HSE06 by −0.006 eV (−0.4%), and in DD-RSH-CAM by +0.026 eV (+1.8%).", "DD-RSH-CAM's share of exact exchange comes from the electronic permittivity in r²SCAN, and wasn't made self-consistent. Fitted to the screening in the random-phase approximation on r²SCAN's bands, its inverse range is 1.24 Å⁻¹.", "The search can still miss a lower structure. In 91 settled defects of a random sample, twelve further random starting structures at each charge that they held lowered the least energy at some Fermi level by over 0.1 eV in 11, in r²SCAN's first supercell. The median of those falls was 0.4 eV (17% of the gap), and the largest 1.9 eV. Counting unstable charges too, 27 of 424 states fell by over 0.1 eV. This record's values include no such further random structures.", "To scale any error here, 0.1 eV is 6.9% of this crystal's gap in HSE06. The tests and other runs of ours that the methods' notes cite mostly used earlier builds of the programs."], "on r²SCAN+rVV10": ["Aligned by the mean electrostatic potential, HSE06's valence-band top lies 0.16 eV below r²SCAN+rVV10's, and its conduction-band bottom 0.19 eV above r²SCAN+rVV10's, whose gap is 1.10 eV with the supercell's settings. Unless it is said below, a deep level stays put while those edges move, so its depth changes by that edge's shift.", "With r²SCAN+rVV10, VASP also relaxed the states that are stable or nearly so in a larger supercell, of 144 atoms whose images lie 15.6 Å apart, and corrected them likewise. That changed their energies by −0.09 eV at +1, −0.11 eV at 0 and −0.10 eV at −1. In that cell they and the perfect crystal were last relaxed with four k-points in place of one, which by itself changed their energies by up to 0.05 eV. The results include those changes, while the structures and the relaxation that follows a capture are the first cell's. Any other charge takes the change of the nearest one that was repeated. Counting from the valence-band top, the first cell alone gave (+1/0) at 0.26 eV; (0/−1) at 1.13 eV. A still larger cell might move the formation energy by up to as much again, either way.", "Where one more hole or electron leaves the structure and the other spins much as they were, the number of such carriers that are taken to move with their band edge grows by at most one, and beyond the stable charges it doesn't fall. ", "At a charge of +1, with three unpaired electrons and 86% of the atoms' spin on one Cr, it has 1 S at 2.38 Å and 3 Se at 2.51 to 2.60 Å, where Ge had 1 S at 2.44 Å and 2 Se at 2.57 Å, and lies 0.8 Å off the site, and one Se atom has moved 0.7 Å towards the defect's site. At a charge of 0, with four unpaired electrons and 92% of the atoms' spin on one Cr, it has 1 S at 2.41 Å and 3 Se at 2.54 to 2.64 Å, where Ge had 1 S at 2.44 Å and 2 Se at 2.57 Å, and lies 0.7 Å off the site. At a charge of −1, with five unpaired electrons and 87% of the atoms' spin on one Cr, it has 1 S at 2.49 Å, 3 Se at 2.63 to 2.66 Å and 2 Ge at 2.96 to 3.02 Å, where Ge had 1 S at 2.44 Å and 2 Se at 2.57 Å, and lies 0.7 Å off the site.", "These energies put the crystal 31 meV per atom above its competing phases of other formulas, so it is taken as level with them, which narrows the chemical potentials' range or fixes them.", "At a charge of −1 the defect can capture a hole from the valence-band top, which frees 1.14 eV. The atoms then move, by 3.6 amu^½ Å in mass-weighted distance, and give 0.22 eV to phonons, so the emission peaks at 0.92 eV. Of that relaxation, 0.05 eV is the correction for the cell's size, mostly for the ions' polarisation beyond it. The motion and its forces are only those within the cell. By the forces that set off that motion, the phonons' mean energy is 19 meV, and so the Huang–Rhys factor is 12. That makes the band 0.15 eV wide at half its height in the cold, and 0.26 eV at 300 K. The two states' parabolas cross 0.96 eV up, which is the classical barrier to capture without light. Any error in HSE06's gap passes into these energies. Stiff modes rule the phonons' mean energy, so the Huang–Rhys factor is a lower bound. This isn't the light of a transition within Cr's own d or f shells, which wasn't calculated. In our tests of an earlier version of this method in GaN, emission peaks were 0.15 to 0.9 eV too low, or 4 to 26% of its gap.", "Where Cr has a partly filled d or f shell, its levels are less sure, since r²SCAN misplaces such a shell.", "No formation energy is given at a charge of +4 or +2, where the spin that lay lowest in PBEsol had some of its charge in a band, so that the one that was kept may be an excited state.", "At a charge of −2, where it isn't stable, the last carriers may be the band's own, which only so small a cell holds near the defect.", "The chemical potentials rest on energies at 0 K in r²SCAN+rVV10, by our DFT code, of the elements, the host and any competing phases, each relaxed within its symmetry and searched for lower magnetic states in small cells. Those phases were picked from lists of known and predicted crystals by earlier calculations and learned potentials' estimates, so one may have been missed. Unmeasured cells that seem to be only the host with a little of the guest weren't counted."], "on HSE06": ["Our DFT code then relaxed the perfect cell and eight of the defect's structures in HSE06, on the same lattice but without dispersion forces. The perfect cell's atoms moved by up to 0.02 Å, which gained 0.02 eV, and the defect's structures were given the same moves beforehand. The valence-band top and the gap of 1.47 eV are HSE06's by our DFT code for the crystal's own cell, whose atoms were relaxed likewise, but on a k-mesh and with its symmetry kept. That widened the gap by 0.01 eV.", "At each structure's end our DFT code searched for a lower electronic state, with the net spin free. The atoms were held in that search, so it can miss a state that is lower only once they have moved. At a charge of +2 it found a state 2.22 eV lower, with a net moment of 2.0 μB, which isn't counted, since a carrier is in a band or a wide orbital there, which gains too much by exchange with itself in so small a cell.", "With r²SCAN+rVV10, VASP also relaxed the states that are stable or nearly so in a larger supercell, of 144 atoms whose images lie 15.6 Å apart, and corrected them likewise. That changed their energies by −0.09 eV at +1, −0.11 eV at 0 and −0.10 eV at −1. In that cell they and the perfect crystal were last relaxed with four k-points in place of one, which by itself changed their energies by up to 0.05 eV. HSE06 wasn't run in that cell, and its energies at those charges are given the same changes. Any other charge takes the change of the nearest one that was repeated.", "As the Fermi level rises through the gap, the defect's charge goes from 0 to −1. (0/−1) lies 1.34 eV above the valence-band top and 0.12 eV below the conduction-band bottom. No positive state was found to be stable in the gap (though +1 misses by under 0.01 eV).", "Counting from the valence-band top, the study from r²SCAN+rVV10's energies, in HSE06's gap of 1.46 eV on r²SCAN's structure, has (+1/0) at 0.24 eV; (0/−1) at 1.14 eV.", "At a charge of 0, with four unpaired electrons and 93% of the atoms' spin on one Cr, it has 1 S at 2.43 Å and 3 Se at 2.55 to 2.65 Å, where Ge had 1 S at 2.44 Å and 2 Se at 2.56 Å, and lies 0.6 Å off the site. At a charge of −1, with five unpaired electrons and 83% of the atoms' spin on one Cr, it has 1 S at 2.53 Å, 3 Se at 2.64 to 2.70 Å and 2 Ge at 2.98 to 3.06 Å, where Ge had 1 S at 2.44 Å and 2 Se at 2.56 Å, and lies 0.7 Å off the site.", "In HSE06 some of the charge is in a band at a charge of +4, so that state is left out.", "The defect's own relaxation in HSE06 gained 0.06 eV at +2, 0.02 eV at +1, 0.03 eV at 0, 0.04 eV at −1 and 0.03 eV at −2.", "Where Cr has a partly filled d or f shell, its levels are less sure, since its starting structures and spins come from semilocal functionals, and a hybrid too can misplace such a shell."], "on DD-RSH-CAM": ["Our DFT code then relaxed the perfect cell and nine of the defect's structures in DD-RSH-CAM, on the same lattice but without dispersion forces. The perfect cell's atoms moved by up to 0.02 Å, which gained 0.01 eV, and the defect's structures were given the same moves beforehand. The valence-band top and the gap of 1.41 eV are DD-RSH-CAM's by our DFT code for the crystal's own cell, whose atoms were relaxed likewise, but on a k-mesh and with its symmetry kept. That hardly changed the gap. DD-RSH-CAM's share of exact exchange falls from 100% at short range to 8% at long range, which is the inverse of the crystal's electronic permittivity, and is half way between at 0.4 Å.", "At each structure's end our DFT code searched for a lower electronic state, with the net spin free. The atoms were held in that search, so it can miss a state that is lower only once they have moved. For the states that count it found none more than 0.03 eV lower.", "At a charge of +1 the defect was also relaxed from the structure and spin that it has in HSE06, which gave no clearly lower state that it holds tightly.", "With r²SCAN+rVV10, VASP also relaxed the states that are stable or nearly so in a larger supercell, of 144 atoms whose images lie 15.6 Å apart, and corrected them likewise. That changed their energies by −0.09 eV at +1, −0.11 eV at 0 and −0.10 eV at −1. In that cell they and the perfect crystal were last relaxed with four k-points in place of one, which by itself changed their energies by up to 0.05 eV. DD-RSH-CAM wasn't run in that cell, and its energies at those charges are given the same changes. Any other charge takes the change of the nearest one that was repeated.", "The defect is neutral at every Fermi level, with no level found in the gap. No positive state was found to be stable in the gap. No negative state was found to be stable in the gap (though the crossing (0/−1) lies only 0.05 eV inside the conduction band).", "Counting from the valence-band top, the study from r²SCAN+rVV10's energies, in HSE06's gap of 1.5 eV, has (+1/0) at 0.24 eV; (0/−1) at 1.14 eV. That puts (+1/0) 1.21 eV and (0/−1) 0.31 eV below HSE06's conduction-band bottom.", "At a charge of 0, with four unpaired electrons and 95% of the atoms' spin on one Cr, it has 1 S at 2.46 Å and 3 Se at 2.59 to 2.69 Å, where Ge had 1 S at 2.44 Å and 2 Se at 2.57 Å, and lies 0.6 Å off the site.", "In DD-RSH-CAM some of the charge is in a band at a charge of +4, +2 and +1, so those are left out.", "The defect's own relaxation in DD-RSH-CAM gained 0.06 eV at 0, 0.05 eV at −1 and 0.09 eV at −2.", "Where Cr has a partly filled d or f shell, its levels are less sure, since its starting structures and spins come from semilocal functionals, and a hybrid too can misplace such a shell."]}, "run_times": ["HSE06 single point, with a search for lower states, in our DFT code (64 atoms): 1,267 s on 8 vCPUs (Intel Xeon).", "HSE06 relaxation, with a search for lower states, in our DFT code, 9 runs (64 atoms): 297 to 5,383 s each on 8 vCPUs (AMD EPYC, Intel Xeon).", "HSE06 band edges of the host in our DFT code, 2 runs (16 atoms): 51 to 62 s each on 16 vCPUs (AMD EPYC, Intel Xeon).", "HSE06 relaxation of the host's own cell in our DFT code (16 atoms): 236 s on 8 vCPUs (Intel Xeon).", "DD-RSH-CAM single point, with a search for lower states, in our DFT code (64 atoms): 683 s on 8 vCPUs (AMD EPYC).", "DD-RSH-CAM relaxation, with a search for lower states, in our DFT code, 10 runs (64 atoms): 427 to 15,021 s each on 8 vCPUs (AMD EPYC, Intel Xeon).", "DD-RSH-CAM band edges of the host in our DFT code, 2 runs (16 atoms): 79 to 171 s each on 16 vCPUs (AMD EPYC, Intel Xeon).", "DD-RSH-CAM relaxation of the host's own cell in our DFT code (16 atoms): 495 s on 8 vCPUs (Intel Xeon).", "HSE06 single point of a reference in our DFT code, 2 runs (2 atoms): 22 to 29 s each on 8 vCPUs (AMD EPYC).", "r²SCAN+rVV10 single point, with a search for lower states, in our DFT code, 4 runs (64 atoms): 100 to 220 s each on 8 vCPUs (AMD EPYC, Intel Xeon).", "r²SCAN+rVV10 single point of a reference in our DFT code, 2 runs (2 atoms): 4 to 6 s each on 8 vCPUs (AMD EPYC)."]}